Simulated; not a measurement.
{"film": "amorphous In–Zn oxide (In:Zn = 5:1)", "defect": "two H in an oxygen vacancy", "method": "Plane-wave PAW DFT in VASP 6.6.1, with the potentials In_d, Ga_d_GW, Zn, O and H, at 450 eV, in a periodic amorphous cell of about 72 metal atoms, made self-consistent at the one k-point (¼, ¼, ¼). Each run begins with a rough one in PBEsol, which in a charged cell gives a BRMIX warning, as it starts from neutral atoms. Every run is a single point at a structure that r²SCAN relaxed in our DFT code, in a cell that a learned potential had quenched. A defect's structure is a minimum from a search about one site. It needn't be the lowest there, nor its charge the stable one. The cell has one defect for about 100 O, and a uniform background cancels any charge. Its O are matched to the perfect film's by the least movement, which also names any vacant site, and a distance from the defect is from the nearest of that site and its H. r²SCAN and LAK are meta-GGAs, and HSE06 is a screened hybrid. A quadrupole coupling, as NMR sees it, is C_Q = eQV_zz/h, where V_zz is the largest principal value in size of the electric field gradient at the nucleus, with the atoms at rest and no spin. η is that tensor's asymmetry, from 0 to 1, and near 1 the sign of C_Q means little. Q is 2.85783 for ²H, −25.58 for ¹⁷O, 772 for ¹¹⁵In, 107 for ⁷¹Ga and 122 for ⁶⁷Zn, in mb (Pyykkö, Mol. Phys. 116, 1328, 2018), the last good to 8%. The cores are frozen, so their polarisation is left out. The atoms described are any H, any hydroxyl's O, the nearest metal to any H on metal and, where electrons are trapped, the nearby metal or pair of metals whose spheres gain most s electrons in r²SCAN. Beside an H, those must also match the metals that hold the electrons in our DFT code. If that leaves no O or no metal, the most changed one is added, which is that within 4 Å whose 1s level the defect moves most, up or down. In, Ga and Zn count as bonded to O within 2.65, 2.35 and 2.5 Å, and to H within 2.45, 2.2 and 2.25, and H to O within 1.3.", "film's_making": "The film is modelled by 7 cubic, periodic and stoichiometric cells of 174 atoms, with no surface and no hydrogen of their own. A learned potential cooled each from a melt, at 30 K/ps from 1,900 to 700 K, at no pressure. Most compositions were cooled more slowly, but those like this one then tend to crystallise. 1 more of this film's cells was dropped for beginning to crystallise. r²SCAN relaxed the cells to zero pressure, though a cube keeps a shear stress of about 1 GPa, and aged them: it put a vacancy (neutral, and +2) or a proton at each O, or a hydride beside each metal atom, relaxed, undid that and relaxed again, and kept any form that was over 0.04 eV lower with no O–O or metal–metal bond. A wider search can still find lower ones. A sputtered or ALD film isn't made so, and its structure may differ.", "known_errors": "Against PySCF's r²SCAN with all electrons in 11 small molecules, the gradients at In, Ga and Zn were on average 10 to 12% too small with the usual potentials, and 2 to 4% with semicore ones, which free the next s and p shells. With either they were about 4% too small at O, and 3% too large at H. In four cells of amorphous InGaZnO₄, semicore potentials raised In's by 10%, Ga's by 9% and Zn's by 4%. No value here is corrected for that. In five defects' cells with the usual potentials, a cutoff of 600 eV or four k-points moved an element's in r²SCAN by under 1% on average. No larger cell was tried, and no second code has repeated a film.", "lab_check": "Against seven measured couplings of Zn, Ga and O in crystalline oxides and hydroxides, r²SCAN's median miss was 20%, which misses our bar of 15%, LAK's 20% and HSE06's 18%. r²SCAN's were 20 to 26% too small at three Ga, 43% at the one Zn, and up to 17% too large at three O. With semicore potentials, which we tried afterwards, its median miss was 18%. We found none at In or H, or in a film.", "series": "Quadrupole couplings: pairs of H in oxygen vacancies in amorphous In–Zn oxide (In:Zn = 5:1)", "cell": {"name": "cell 7, site 101", "atoms_with_no_defect": "In60 Zn12 O102", "side_Å": 13.26, "film's_density_g/cm³": 6.63}, "charge": "0", "hydrogen_is": "two H on metals", "metals_about_the_vacant_site_in_the_perfect_film": "In3", "atoms_within_4_Å_of_the_defect_or_described_below,_by_their_numbers_in_this_cell,_xyz_in_Å": "the vacant site: -2.61 1.75 0.29; H 173: 0.00 0.00 0.00; H 174: -2.95 1.55 1.29; O 156: -1.58 1.72 -0.98; In 32: -1.16 1.12 1.07; In 21: 0.02 -1.46 -1.09; In 22: -2.31 3.77 -0.69; In 37: -3.06 0.34 -1.54; In 50: -3.59 -0.62 2.36; O 115: -1.53 -0.52 2.24; O 86: 0.89 -2.48 0.64; O 92: -4.40 3.51 -0.76; O 164: -5.45 0.17 1.65; In 7: -5.66 2.15 0.49; O 135: -5.19 3.10 2.24; O 98: 2.86 -0.26 -0.43; O 91: -2.14 4.56 1.25; O 153: 0.93 -0.65 -2.81; O 160: -5.13 0.94 -1.20; In 31: 2.40 -1.25 1.44; O 100: -3.66 -1.14 0.00; O 134: 0.09 2.64 1.65; O 95: -1.94 -1.41 -2.09; O 82: -2.91 3.52 3.79; O 165: 1.39 0.04 2.88; O 147: -3.97 0.31 4.22; Zn 71: -0.20 2.40 -2.37; In 58: -4.97 2.06 3.99; In 41: -3.98 4.72 2.27; In 30: 2.67 0.44 -2.44; O 123: -1.96 3.74 -2.79; In 38: -0.86 4.07 3.07; O 93: -0.09 4.21 -1.03; O 129: 0.78 -3.28 -1.94; O 84: -3.59 1.08 -3.44; O 157: 1.74 2.35 -2.68; In 48: 1.85 2.12 2.80", "nuclei": [{"nucleus": "²H of atom 173", "is": "an H on metal", "neighbours_(and_how_many_O_each_metal_has)": "In at 1.82 Å (4 O), In at 1.94 Å (3 O); nearest O at 2.54 and 2.71 Å", "C_Q_MHz": {"r²SCAN": 0.069, "LAK": 0.072, "HSE06": 0.072}, "η": {"r²SCAN": 0.15, "LAK": 0.14, "HSE06": 0.15}}, {"nucleus": "²H of atom 174", "is": "an H on metal", "neighbours_(and_how_many_O_each_metal_has)": "In at 1.85 Å (3 O); nearest O at 2.65 and 2.69 Å", "C_Q_MHz": {"r²SCAN": 0.038, "LAK": 0.04, "HSE06": 0.039}, "η": {"r²SCAN": 0.28, "LAK": 0.28, "HSE06": 0.28}}, {"nucleus": "¹⁷O of atom 123", "is": "the most changed O within 4 Å", "neighbours_(and_how_many_O_each_metal_has)": "In at 2.08 Å (5 O), In at 2.12 Å (5 O), In at 2.21 Å (6 O), Zn at 2.25 Å (5 O)", "from_the_defect_Å": 3.72, "in_the_perfect_film": "Zn at 2.05 Å (4 O), In at 2.15 Å (5 O), In at 2.17 Å (5 O), In at 2.35 Å (6 O)", "moved_from_there_Å": 0.61, "in_the_perfect_film_in_r²SCAN": {"C_Q_MHz": 1.92, "η": 0.69}, "C_Q_MHz": {"r²SCAN": 4.35, "LAK": 4.09, "HSE06": 4.53}, "η": {"r²SCAN": 0.39, "LAK": 0.4, "HSE06": 0.4}}, {"nucleus": "¹¹⁵In of atom 21", "is": "the nearest metal to an H on metal", "neighbours": "O at 2.10, 2.15, 2.20 and 2.20 Å; H at 1.82 Å; nearest metal Zn at 3.28 Å", "from_the_defect_Å": 1.82, "in_the_perfect_film": "O at 2.11, 2.12, 2.13, 2.17 and 2.17 Å; nearest metal Zn at 3.33 Å", "moved_from_there_Å": 0.25, "in_the_perfect_film_in_r²SCAN": {"C_Q_MHz": 189, "η": 0.74}, "C_Q_MHz": {"r²SCAN": 258, "LAK": 256, "HSE06": 268}, "η": {"r²SCAN": 0.56, "LAK": 0.57, "HSE06": 0.55}}, {"nucleus": "¹¹⁵In of atom 32", "is": "the nearest metal to an H on metal", "neighbours": "O at 2.06, 2.06 and 2.17 Å; H at 1.85 and 1.94 Å; nearest metal In at 3.25 Å", "from_the_defect_Å": 1.75, "in_the_perfect_film": "O at 2.04, 2.07, 2.11, 2.15 and 2.29 Å; nearest metal In at 3.30 Å", "moved_from_there_Å": 0.45, "in_the_perfect_film_in_r²SCAN": {"C_Q_MHz": 218, "η": 0.5}, "C_Q_MHz": {"r²SCAN": 181, "LAK": 179, "HSE06": 191}, "η": {"r²SCAN": 0.59, "LAK": 0.6, "HSE06": 0.61}}], "other_atoms_within_4_Å": {"columns": "the atom (and its neighbours), its distance from the defect in Å, C_Q in MHz in the perfect film in r²SCAN, the same here in r²SCAN, LAK and HSE06, and η here in r²SCAN", "rows": ["O 156 (In3Zn) 1.63 -2.87 -2.32 -2.23 -2.48 0.64", "In 22 (5 O) 2.27 181 293 291 309 0.43", "In 37 (5 O, was 6 O) 2.36 -175 95 93 100 0.89", "In 50 (5 O) 2.50 -173 -169 -169 -177 0.29", "O 115 (In3) 2.69 4.64 4.73 4.27 5.00 0.33", "O 86 (In4) 2.71 3.18 2.57 2.39 2.69 0.12", "O 92 (In4) 2.72 2.23 2.39 2.27 2.45 0.96", "O 164 (In4) 2.88 1.97 2.07 1.99 2.13 0.54", "In 7 (5 O) 2.88 -266 -249 -246 -262 0.75", "O 135 (In3) 2.88 5.75 5.55 5.15 5.81 0.12", "O 98 (In4) 2.91 -2.58 -2.87 -2.68 -3.03 0.61", "O 91 (In3Zn) 3.01 2.79 -3.27 -3.12 -3.43 0.90", "O 153 (In3Zn) 3.03 1.40 1.98 1.83 2.06 0.87", "O 160 (In4) 3.05 2.86 -2.36 -2.23 2.47 0.91", "In 31 (6 O) 3.07 -165 -151 -150 -160 0.88", "O 100 (In3Zn) 3.07 1.29 1.37 1.39 1.37 0.85", "O 134 (In4) 3.11 -2.18 -2.75 -2.54 -2.90 0.49", "O 95 (In3Zn) 3.18 1.89 2.21 2.08 2.39 0.79", "O 82 (In4, was In3) 3.19 3.31 2.60 2.41 2.75 0.71", "O 165 (In3Zn, was In4) 3.19 -1.08 1.90 1.72 2.09 0.55", "O 147 (In3) 3.34 5.17 4.82 4.41 5.13 0.41", "Zn 71 (5 O, was 4 O) 3.37 20.9 28.2 28.7 28.6 0.17", "In 58 (5 O, was 4 O) 3.42 -243 -247 -246 -262 0.70", "In 41 (5 O) 3.47 -135 -132 -131 -139 0.63", "In 30 (6 O) 3.65 160 196 196 206 0.63", "In 38 (6 O) 3.73 116 134 131 141 0.76", "O 93 (In3Zn) 3.76 -3.76 -3.98 -3.73 -4.22 0.26", "O 129 (In4) 3.89 2.60 2.44 2.30 2.54 0.64", "O 84 (In4) 3.92 3.54 2.92 2.77 3.01 0.53", "O 157 (In2Zn) 3.96 -3.31 -3.45 -3.34 -3.59 0.76", "In 48 (5 O) 3.97 -193 -161 -160 -171 0.34"]}, "run_times": ["r²SCAN ground state, with core levels and field gradients, in VASP, 2 runs (174 to 175 atoms): 468 to 743 s each on 16 vCPUs (AMD EPYC, Intel Xeon).", "LAK ground state, with core levels and field gradients, in VASP (175 atoms): 873 s on 16 vCPUs (Intel Xeon).", "HSE06 ground state, with core levels and field gradients, in VASP (175 atoms): 2,207 s on 16 vCPUs (Intel Xeon)."]}